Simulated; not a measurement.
{"stack_from_the_bottom_up": "Mo(110) | about 4 Å of melt-quenched MoO3 | Mo(110)", "subject": "The electrical resistance and the adhesion of a thin melt-quenched film between two conductors, as at the floor of a via in a chip's wiring.", "series": ["Films of melt-quenched MoO3 between two crystals of Mo(110) (what changes is the film's thickness)"], "method": {"structure": "Plane-wave PAW r²SCAN in our DFT code, at 0 K, with a smooth cutoff centred on 540 eV and no spin–orbit coupling. The slab has 144 atoms and 84 Å², with vacuum beyond it and a dipole correction. Its crystals share one plane lattice, at which each bulk was relaxed along the normal. Each lead's outer planes keep that bulk's spacing, and the upper ones move as one block. The rest was relaxed with 10 k-points in the plane and 0.2 eV of Gaussian smearing, without spin.", "search": "The film's atoms were placed at random and heated to 2750 K between frozen leads, at a chosen density, on the learned potential PET-MAD-XS. It was cooled at once or within up to 7 ps (with every mass set to 40 u), and then briefly warmed to 700 K with the leads and its thickness free. Of 45 such quenches, PET-MAD picked the lowest that kept both leads whole and were nowhere much ordered, or else the least ordered. r²SCAN relaxed 3, which can order one further, and its lowest is given. So they're small samples of a very fast quench, chosen against order, and neither the film's lowest form nor a deposited film.", "resistance": "Landauer transmission at zero bias between two semi-infinite perfect crystals, from plane-wave PAW DFT in our DFT code, in r²SCAN, PBEsol and LAK (the meta-GGA of Lebeda, Aschebrock and Kümmel), all on one structure. The junction's potential comes from a slab of 264 atoms, with about 15 Å or more of each crystal, k-points that span 38 Å or more, a Gaussian smearing of 0.1 eV and no search for lower electronic states. Each crystal's potential comes from a bulk run of its own. The plane waves fade out smoothly around 540 eV in r²SCAN, 510 eV in PBEsol and 570 eV in LAK. The conductance per area, G, is averaged over the electrons' energies at 300 K, with the atoms at rest, and is summed over 62 inequivalent k-points in r²SCAN, on a fixed mesh of 12×10. With G₁ and G₂ the perfect crystals' ballistic conductances, the specific resistance is 1/G − (1/G₁ + 1/G₂)/2, a formula that takes the arriving electrons' directions to be randomised. 1 fΩ m² is 10⁻¹⁵ Ω m².", "adhesion": "The stack is parted at the weakest rigid cut that was found, which may run through the film, along one of its faces or just inside a lead. The rigid work of separation leaves each half's atoms as they were. The potentials ranked 67 partings, and r²SCAN their best 3. The relaxed work is the same cut's, and is lowered by any energy that the quenched film frees by rearranging, so that cut or another may relax to much less. The whole film is also parted rigidly from each lead, which strips off any of its light atoms that have bonded to that lead, and can leave one with no neighbour. Each half keeps the stack's plane lattice, and for the relaxed work was shaken and relaxed by r²SCAN, with no search for reconstructions. The energies are single points with 22 k-points and 0.15 eV of smearing, extrapolated to none, each with a search for lower electronic states, which tries other magnetic orders in r²SCAN only. PBEsol and RPBE use r²SCAN's structures, scaled evenly to their own mean volume of the two leads."}, "checks_and_errors": {"resistance": "This method missed its lab check. On sharp joins of 27 pairs of elemental metals, the main method differed from the resistances measured in cold, mostly sputtered multilayers by a factor of 1.8 on average, with 16 too high, and several off by over threefold. A magnet counted by a quarter of the sum of its two spins' resistances. Without the 4 pairs that mix most in those samples the mean factor was 1.6. Where two pairs' measurements differ by over 75%, it ordered them rightly 83% of the time. Through a layer of h-BN it was many orders of magnitude under the one measurement, whose transferred sheet may not have been in clean contact. We found no usable measurement for a conducting liner, a residue or a compound's join. As a second code, SIESTA with TBtrans repeated 88 of our smaller junctions in PBEsol, on the same structures and by the same formula. Of those, 53 had a liner or residue, and 81 were drawn at random. It gave no result on 2 more. It hadn't finished 2 more. Our DFT code's whole resistance differed from SIESTA's by a median 1.9%, and by at most 17%.", "adhesion": "Works of adhesion missed our lab check, on 12 similar pairs, nearly all with Cu. Clean cells at 0 K differed from the measurements, most of which were made hot, by 99% of their size on average (10 too high).", "our_tests_of_these_stacks": "In 12 stacks without a quenched film, longer leads with refined k-points moved the resistance by under 4%, but by 9% through graphene, and in eight denser k-points moved the work by under 1%. The other samples show how much the arrangement matters. No wider repeat or slower quench was tried.", "limits": "Each sample is one small periodic patch, whose atoms are at rest. Semilocal functionals can make an oxide or a nitride conduct too well."}, "layers_in_r²SCAN": {"lower Mo": {"crystal": "bcc", "surface_cells": 12, "principal_strains_in_the_plane_percent": [0.0, 0.0], "strain_along_the_normal_percent": 0.0}, "MoO3": {"atoms": {"Mo": 6, "O": 18}, "atoms_per_nm2": 28.5, "range_of_their_heights_A": 2.98}, "upper Mo": {"crystal": "bcc", "surface_cells": 12, "principal_strains_in_the_plane_percent": [0.0, 0.0], "strain_along_the_normal_percent": 0.0, "least_angle_between_its_closest_rows_and_those_of_the_crystal_below_deg": 0}}, "resistance": {"by_method": {"r²SCAN": {"specific_resistance_fOhm_m2": 4.04, "conductance_per_fOhm_m2": 0.204, "perfect_crystal's_ballistic_conductance_per_fOhm_m2": 1.16, "percent_of_channels_reflected": 82.4, "change_in_the_resistance_on_every_other_k_point_percent": 0.3}, "PBEsol": {"specific_resistance_fOhm_m2": 3.53, "conductance_per_fOhm_m2": 0.229, "perfect_crystal's_ballistic_conductance_per_fOhm_m2": 1.2, "percent_of_channels_reflected": 80.9, "change_in_the_resistance_on_every_other_k_point_percent": 0.4}, "LAK": {"specific_resistance_fOhm_m2": 4.49, "conductance_per_fOhm_m2": 0.1856, "perfect_crystal's_ballistic_conductance_per_fOhm_m2": 1.12, "percent_of_channels_reflected": 83.4, "change_in_the_resistance_on_every_other_k_point_percent": 0.3}}, "range_across_methods_as_percent_of_their_mean": 23.9, "what_it_adds_to_a_via_of_10_by_10_nm_in_r²SCAN_ohm": 40.4}, "adhesion": {"the weakest cut": {"rigid_work_of_separation_J_m2": {"r²SCAN": 2.96, "PBEsol": 3.03, "RPBE": 2.1}, "relaxed_work_of_separation_J_m2": {"r²SCAN": 1.73, "PBEsol": 1.7, "RPBE": 0.9}, "where": "The cut leaves 10 O + 3 Mo of the film below it and 8 O + 3 Mo above.", "work_functions_of_the_relaxed_faces_in_r²SCAN_eV": {"lower half": 4.69, "upper half": 4.21}}, "lower Mo | MoO3": {"rigid_work_of_parting_the_whole_film_from_that_lead_J_m2": {"r²SCAN": 6.95, "PBEsol": 7.0, "RPBE": 5.71}}, "MoO3 | upper Mo": {"rigid_work_of_parting_the_whole_film_from_that_lead_J_m2": {"r²SCAN": 7.32, "PBEsol": 7.4, "RPBE": 6.06}}}, "other_samples": [{"r²SCAN_energy_over_the_given_form_J_m2": 0.033, "r²SCAN_specific_resistance_fOhm_m2": 3.15, "spin": "Unlike the given form's, its transmission has moments of up to 0.6 μB.", "r²SCAN_rigid_work_of_separation_J_m2": 2.31, "r²SCAN_relaxed_work_of_separation_J_m2": 0.81, "notes": ["The cut leaves 7 O of the film below it and 11 O + 6 Mo above.", "As the halves relaxed, 13 of the film's 24 atoms moved by over 0.5 Å, and the furthest went 1.9 Å."]}, {"r²SCAN_energy_over_the_given_form_J_m2": 0.036, "r²SCAN_specific_resistance_fOhm_m2": 3.58, "spin": "Unlike the given form's, its transmission has moments of up to 0.7 μB.", "r²SCAN_rigid_work_of_separation_J_m2": 2.96, "r²SCAN_relaxed_work_of_separation_J_m2": 1.41, "notes": ["The cut leaves 8 O + 2 Mo of the film below it and 10 O + 4 Mo above.", "As the halves relaxed, 13 of the film's 24 atoms moved by over 0.5 Å, and the furthest went 1.2 Å."]}], "bonds_and_charges_in_r²SCAN": {"MoO3": {"its_atoms": {"O": {"atoms": 18, "mean_bader_charge_e": -1.15}, "Mo": {"atoms": 6, "mean_bader_charge_e": 1.27}}, "their_neighbours": {"O-O": {"shortest_A": 2.35}, "O-Mo": {"shortest_A": 1.97, "within_2.53_A": {"for_each_atom": 3.9, "mean_A": 2.11}}, "Mo-O": {"shortest_A": 1.97, "within_2.53_A": {"for_each_atom": 4.3, "mean_A": 2.12}}, "Mo-Mo": {"shortest_A": 2.32, "within_3.48_A": {"for_each_atom": 8.3, "mean_A": 3.03}}}, "the_leads'_atoms_that_it_touches_beyond_that_range": {"Mo": {"atoms": 24, "mean_bader_charge_e": 0.51}}}, "the leads' deeper relaxed planes": {"lower Mo": {"Mo": {"atoms": 24, "mean_bader_charge_e": 0.03}}, "upper Mo": {"Mo": {"atoms": 24, "mean_bader_charge_e": 0.03}}}, "net_bader_charge_e_per_nm2": {"lower Mo": 7.8, "MoO3": -15.5, "upper Mo": 7.8}}, "notes": ["With only 6 heavy atoms, the film is too small to be called ordered or disordered.", "Of its 18 O atoms, the lower lead bonds to 9 and the upper to 9. So its formula is only what was put in, and its own metal has less O to itself than in bulk MoO3.", "As the halves relaxed, 5 of the film's 24 atoms moved by over 0.5 Å, and the furthest went 0.9 Å.", "r²SCAN found moments of up to 1.2 μB in the rigid lower half and 2.2 μB in the rigid upper half, counting the slab's far faces.", "PBEsol found moments of up to 0.7 μB in the rigid lower half and 1.1 μB in the rigid upper half, counting the slab's far faces.", "RPBE found moments of up to 0.9 μB in the rigid lower half and 1.7 μB in the rigid upper half, counting the slab's far faces."], "structure": {"about": "The relaxed slab. Its first 24 atoms and its next 24 are perfect crystal, which the lower and the upper lead continue.", "cell_A": [[8.9118, 0.0, 0.0], [-4.4559, 9.4524, 0.0], [0.0, 0.0, 37.0]], "atoms_A": [["Mo", 4.456, 3.151, 8.728], ["Mo", 6.684, 1.575, 8.728], ["Mo", 0.0, 0.0, 8.728], ["Mo", -2.228, 7.877, 8.728], ["Mo", 0.0, 6.302, 8.728], ["Mo", 2.228, 4.726, 8.728], ["Mo", 2.228, 1.575, 8.728], ["Mo", 4.456, 0.0, 8.728], ["Mo", 2.228, 7.877, 8.728], ["Mo", 4.456, 6.302, 8.728], ["Mo", -2.228, 4.726, 8.728], ["Mo", 0.0, 3.151, 8.728], ["Mo", 4.456, 1.575, 6.5], ["Mo", 6.684, 0.0, 6.5], ["Mo", 4.456, 7.877, 6.5], ["Mo", -2.228, 6.302, 6.5], ["Mo", 0.0, 4.726, 6.5], ["Mo", 2.228, 3.151, 6.5], ["Mo", 2.228, 0.0, 6.5], ["Mo", 0.0, 7.877, 6.5], ["Mo", 2.228, 6.302, 6.5], ["Mo", 4.456, 4.726, 6.5], ["Mo", 6.684, 3.151, 6.5], ["Mo", 0.0, 1.575, 6.5], ["Mo", -0.794, 8.556, 27.462], ["Mo", 1.434, 6.98, 27.462], ["Mo", 3.662, 5.405, 27.462], ["Mo", 5.89, 3.83, 27.462], ["Mo", -0.794, 2.254, 27.462], ["Mo", 1.434, 0.679, 27.462], ["Mo", -3.022, 6.98, 27.462], ["Mo", -0.794, 5.405, 27.462], ["Mo", 1.434, 3.83, 27.462], ["Mo", 3.662, 2.254, 27.462], ["Mo", 5.89, 0.679, 27.462], ["Mo", 3.662, 8.556, 27.462], ["Mo", 3.662, 0.679, 29.69], ["Mo", 1.434, 8.556, 29.69], ["Mo", 3.662, 6.98, 29.69], ["Mo", 5.89, 5.405, 29.69], ["Mo", -0.794, 3.83, 29.69], ["Mo", 1.434, 2.254, 29.69], ["Mo", -3.022, 8.556, 29.69], ["Mo", -0.794, 6.98, 29.69], ["Mo", 1.434, 5.405, 29.69], ["Mo", 3.662, 3.83, 29.69], ["Mo", 5.89, 2.254, 29.69], ["Mo", 8.118, 0.679, 29.69], ["Mo", 4.504, 7.939, 15.389], ["Mo", -2.307, 6.356, 15.308], ["Mo", -0.06, 4.668, 15.405], ["Mo", 2.189, 3.13, 15.567], ["Mo", 4.436, 1.45, 15.389], ["Mo", 2.185, 9.425, 15.418], ["Mo", 2.092, 6.297, 15.461], ["Mo", 4.469, 4.697, 15.371], ["Mo", 6.571, 3.143, 15.381], ["Mo", -0.025, 1.586, 15.292], ["Mo", 2.099, 0.066, 15.326], ["Mo", -0.055, 7.751, 15.492], ["Mo", 4.417, 6.312, 13.204], ["Mo", 6.674, 4.721, 13.15], ["Mo", -0.014, 3.138, 13.203], ["Mo", 2.231, 1.605, 13.183], ["Mo", 4.44, 0.004, 13.245], ["Mo", 2.204, 7.878, 13.22], ["Mo", 2.203, 4.74, 13.223], ["Mo", 4.41, 3.173, 13.214], ["Mo", 6.669, 1.58, 13.151], ["Mo", 4.433, 9.428, 13.163], ["Mo", -2.214, 7.893, 13.156], ["Mo", -0.027, 6.303, 13.187], ["Mo", 4.455, 4.721, 10.964], ["Mo", 6.684, 3.145, 10.959], ["Mo", 0.009, 1.579, 10.94], ["Mo", 2.236, -0.006, 10.965], ["Mo", 0.011, 7.869, 10.946], ["Mo", 2.228, 6.299, 10.963], ["Mo", 2.217, 3.154, 10.964], ["Mo", 4.447, 1.575, 10.946], ["Mo", 2.21, 9.442, 10.963], ["Mo", 4.455, 7.869, 10.957], ["Mo", -2.233, 6.295, 10.953], ["Mo", 0.008, 4.725, 10.945], ["Mo", -0.73, 3.783, 20.843], ["Mo", 1.446, 2.28, 20.797], ["Mo", 3.724, 0.682, 20.721], ["Mo", 1.559, 8.656, 20.766], ["Mo", 3.718, 6.918, 20.755], ["Mo", 5.89, 5.466, 20.849], ["Mo", 5.983, 2.353, 20.585], ["Mo", 8.291, 0.634, 20.715], ["Mo", -3.028, 8.585, 20.874], ["Mo", -0.588, 7.087, 20.801], ["Mo", 1.439, 5.555, 20.65], ["Mo", 3.676, 3.741, 20.912], ["Mo", -0.759, 5.42, 22.97], ["Mo", 1.439, 3.857, 23.019], ["Mo", 3.687, 2.22, 22.999], ["Mo", 5.927, 0.682, 22.927], ["Mo", 3.67, 8.549, 23.03], ["Mo", -3.001, 6.991, 23.001], ["Mo", 5.902, 3.822, 22.997], ["Mo", -0.794, 2.265, 22.962], ["Mo", 1.459, 0.687, 23.036], ["Mo", -0.75, 8.549, 23.012], ["Mo", 1.483, 6.982, 23.008], ["Mo", 3.648, 5.377, 23.016], ["Mo", -0.798, 6.991, 25.236], ["Mo", 1.421, 5.417, 25.232], ["Mo", 3.664, 3.84, 25.23], ["Mo", 5.9, 2.253, 25.23], ["Mo", 8.107, 0.682, 25.239], ["Mo", -3.02, 8.564, 25.241], ["Mo", 5.896, 5.407, 25.234], ["Mo", -0.795, 3.831, 25.226], ["Mo", 1.431, 2.261, 25.234], ["Mo", 3.68, 0.691, 25.239], ["Mo", 1.439, 8.555, 25.236], ["Mo", 3.672, 6.987, 25.24], ["O", -1.359, 6.985, 17.049], ["Mo", -0.175, 2.741, 17.768], ["O", -1.604, 5.881, 19.402], ["O", 2.885, 7.897, 16.689], ["O", 8.368, 0.787, 18.672], ["O", 0.836, 3.854, 19.555], ["O", 0.576, 9.352, 16.596], ["O", 2.915, 4.819, 16.773], ["O", 5.101, 3.949, 19.575], ["Mo", 4.172, 5.199, 18.361], ["Mo", -1.978, 5.028, 17.538], ["O", -3.333, 8.85, 17.188], ["O", 5.384, 0.679, 19.541], ["Mo", 3.667, 8.211, 18.621], ["O", 2.911, 2.134, 19.383], ["O", 7.343, 1.687, 16.622], ["O", 7.27, 3.216, 19.056], ["O", 5.363, 3.863, 17.084], ["Mo", 1.513, 1.202, 18.168], ["O", 2.933, 1.509, 16.724], ["O", -1.497, 8.527, 19.485], ["O", 2.659, 6.401, 19.0], ["O", 0.007, 4.713, 17.414], ["Mo", -2.9, 7.252, 18.414]]}, "run_times": ["r²SCAN relaxation of a bulk crystal, in our DFT code (1 atoms): 4 s on 8 vCPUs (AMD EPYC).", "r²SCAN relaxation of the bulk crystals on their common plane lattice, in our DFT code (1 atoms): 13 s on 8 vCPUs (AMD EPYC).", "melting and quenching of the film with the learned potentials PET-MAD-XS and PET-MAD (144 atoms): 722 s on 16 vCPUs (Intel Xeon).", "r²SCAN relaxation of the stack, in our DFT code, 5 runs (144 atoms): 43 to 72 s each on one H200.", "r²SCAN single point, in our DFT code, 30 runs (60 to 144 atoms): 30 to 211 s each on one H200.", "search for the weakest rigid cut with the learned potentials PET-MAD-XS and PET-MAD, 3 runs (144 atoms): 85 to 94 s each on 16 vCPUs (AMD EPYC, Intel Xeon).", "r²SCAN single point, in our DFT code, in which at least one calculation stopped for want of memory, 14 runs: 457 to 749 s each on 16 vCPUs (AMD EPYC, Intel Xeon).", "r²SCAN relaxation of one of the parted halves, in our DFT code (73 atoms): 20 s on one H100.", "PBEsol relaxation of a bulk crystal, in our DFT code (1 atoms): 7 s on 8 vCPUs (AMD EPYC).", "PBEsol single point, in our DFT code, 9 runs (60 to 144 atoms): 18 to 43 s each on one H200.", "RPBE relaxation of a bulk crystal, in our DFT code (1 atoms): 6 s on 8 vCPUs (AMD EPYC).", "RPBE single point, in our DFT code, 9 runs (60 to 144 atoms): 21 to 46 s each on one H200.", "r²SCAN relaxation of one of the parted halves, in our DFT code, 6 runs (67 to 77 atoms): 12 to 26 s each on one H200.", "r²SCAN transmission in our DFT code, 3 runs (264 atoms): 154 to 362 s each on one H200.", "PBEsol transmission in our DFT code (264 atoms): 143 s on one H200.", "LAK transmission in our DFT code (264 atoms): 151 s on one H200."]}